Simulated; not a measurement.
{"formula": "Y7SbS5", "space_group": "Cmcm", "property": "band gap", "method": {"name": "HSE06, without phonons or spin–orbit coupling", "program": "dft", "known_error": "In our tests HSE06 closed several narrow gaps, of up to 0.3 eV, and an optical one of 0.75 eV. A zero can also be false where the real crystal has a lower symmetry."}, "notes": ["The calculation keeps the crystal's symmetry, so it could miss a gap that needs orbitals or charges to order, or atoms to pair."], "structure": {"cell": {"a": 3.981, "b": 12.915, "c": 23.277}, "sites": [["Y", "4c", 0, 0.4771, 0.25], ["Y", "8f", 0, 0.0969, 0.6136], ["Y", "8f", 0, 0.1759, 0.1729], ["Y", "8f", 0, 0.3623, 0.5366], ["Sb", "4c", 0, 0.7994, 0.25], ["S", "4a", 0, 0, 0], ["S", "8f", 0, 0.2739, 0.0701], ["S", "8f", 0, 0.4575, 0.6399]], "relaxed_in": "r²SCAN", "starting_structure": "a calculated one from the Alexandria database"}, "values": {"band_gap_eV": 0.0, "band_gap_with_spin_orbit_eV": null}, "ground_state": {"method": "r²SCAN", "program": "dft", "energy_above_hull_meV_per_atom": 4, "band_gap_eV": 0.0, "band_gap_with_spin_orbit_eV": 0.0, "magnetic_order": "none"}, "notes_on_the_results": {"notes": ["HSE06 with spin–orbit coupling wasn't run, since so plain a metal would have no gap with it either."]}, "run_times": {"this_property": ["HSE06 single point with band energies (26 atoms, 20 k-points, bands at 11 k-points): 69 s on 32 vCPUs (Intel Xeon)."]}}